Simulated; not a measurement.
{"formula": "C8H28Cu2N12O6S6", "space_group": "P-1", "property": "spin–orbit splittings at the band edges", "method": {"name": "r²SCAN with spin–orbit coupling", "program": "dft", "known_error": "In our tests on 11 semiconductors with no atom heavier than tellurium, r²SCAN's split-off energies were typically 5% under the measured ones (in Carrier and Wei, arXiv:cond-mat/0403409), while its gaps are usually too narrow, and its spin splittings have had only one test against measurement (Sakano et al., arXiv:1205.3005)."}, "notes": ["The bands, and so the gap, were made self-consistent with spin–orbit coupling, with no atom moved.", "The crystal has an inversion, which with time reversal keeps every level twofold, so no band's spins are split.", "Coordinates of k are in the reciprocal axes of the conventional cell.", "The remaining notes are on the crystal's structure and ground state.", "r²SCAN+rVV10 puts Cu's and Ag's filled d levels too high, so such a compound's gap is typically 0.6 to 1.1 eV too narrow, and can close."], "values": {"r²SCAN_gap_without_the_coupling_eV": 2.03, "r²SCAN_gap_with_the_coupling_eV": 2.02, "valence_top_at": "zone-boundary point k = (0.5, −0.5, 0)", "conduction_bottom_at": "near k = (−0.5, 0.46, 0.42)", "valence_spin_splitting_meV": 0, "valence_spin_splitting_coefficient_α_eV_Å": 0, "conduction_spin_splitting_meV": 0, "conduction_spin_splitting_coefficient_α_eV_Å": 0}, "structure": {"cell": {"a": 5.714, "b": 9.5, "c": 11.888, "alpha": 96.48, "beta": 92.31, "gamma": 102.47}, "sites": [["Cu", "2i", 0.0129, 0.047, 0.402], ["C", "2i", 0.0374, 0.1077, 0.8606], ["C", "2i", 0.0941, 0.3379, 0.2864], ["C", "2i", 0.3007, 0.2686, 0.6288], ["C", "2i", 0.4152, 0.5478, 0.98], ["O", "2i", 0.3023, 0.604, 0.053], ["O", "2i", 0.4127, 0.138, 0.0898], ["O", "2i", 0.4075, 0.5616, 0.8749], ["N", "2i", 0.0256, 0.2066, 0.9477], ["N", "2i", 0.0541, 0.4181, 0.2058], ["N", "2i", 0.1488, 0.3502, 0.6036], ["N", "2i", 0.2039, 0.0307, 0.8669], ["N", "2i", 0.3187, 0.3399, 0.3208], ["N", "2i", 0.4404, 0.3041, 0.7238], ["H", "2i", 0.0309, 0.3146, 0.5347], ["H", "2i", 0.1094, 0.4245, 0.6634], ["H", "2i", 0.1039, 0.7344, 0.0517], ["H", "2i", 0.1173, 0.5895, 0.8265], ["H", "2i", 0.1295, 0.2082, 0.0194], ["H", "2i", 0.1901, 0.4781, 0.1667], ["H", "2i", 0.2135, 0.954, 0.8018], ["H", "2i", 0.3185, 0.0467, 0.9371], ["H", "2i", 0.3502, 0.2733, 0.3779], ["H", "2i", 0.3666, 0.0891, 0.1562], ["H", "2i", 0.4266, 0.3877, 0.7833], ["H", "2i", 0.456, 0.3859, 0.2765], ["H", "2i", 0.4473, 0.7607, 0.2572], ["H", "2i", 0.5096, 0.2337, 0.1176], ["S", "2i", 0.145, 0.7628, 0.6523], ["S", "2i", 0.1637, 0.9205, 0.2568], ["S", "2i", 0.328, 0.117, 0.5385]], "relaxed_in": "r²SCAN+rVV10", "starting_structure": "a calculated one from the Materials Cloud three-dimensional crystals database, as copied in the data set Massive Atomic Diversity"}, "ground_state": {"method": "r²SCAN+rVV10", "program": "dft", "energy_above_hull_meV_per_atom": 53, "magnetic_order": "none"}, "notes_on_the_results": {"notes": ["Without the coupling, neither edge is a threefold level that lies clear of the other bands, so no split-off energy is given."]}, "run_times": {"this_property": ["r²SCAN single point, 2 runs (62 atoms): 7 s (16 k-points) and 19 s (80 k-points) on 16 vCPUs (AMD EPYC).", "r²SCAN single point with band energies, 2 runs (62 atoms, 16 k-points): 14 s (bands at 53 k-points) and 17 s (bands at 16 k-points) on 16 vCPUs.", "r²SCAN+SOC single point with band energies (62 atoms, 16 k-points, with a search for the band edges over many further k-points): 33 s on 16 vCPUs (AMD EPYC).", "Together these used 24 vCPU-minutes."]}}